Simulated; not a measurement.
{"material": "amorphous SiO₂/largely crystalline HfO₂ with an oxide layer of 50% Dy and 50% Ga", "family": "dipole layers between amorphous silica and largely crystalline hafnia", "design": {"dopant": "Ga", "codopant": "Dy", "share": 50}, "added_cations_1e14_per_cm2": {"Dy": 3.63, "Ga": 3.63}, "method": "Learned potentials made this structure. NEP89 quenched the two films, and PET-MAD relaxed them, and then, with every mass set to 25 u, melted the middle of the stack at 5000 K, held it at 3200 K for 4.5 ps, cooled it to 1400 K in 9 ps and then to 100 K, and relaxed it. r²SCAN in our DFT code at 500 eV (PAW, Γ point, dipole correction) then relaxed it for up to 12 steps, towards 0.12 eV/Å. Atoms tagged 0 stayed where the potentials put them, and those tagged 2 moved as one body. The undoped stacks' and crystalline oxides' values were calculated beforehand in our DFT code, with the same PAW files. A threshold shift is the vacuum step of a blank, which is the same stack with a layer of HfO₂, less this stack's. The learned potential is poor for open 4f shells, so it melted Y in place of Dy, and only the DFT relaxation tells the two apart. There Dy is trivalent, with its 4f electrons held in the core, so their levels are left out of the gap.", "check_against_measurements": "This method missed its check: for six elements, differences between mean shifts were 0.32 V off, where 0.25 was allowed and predicting no change gives 0.44. That supports a large change's direction, and not its size. The other quantities are unchecked. Measured with Dy alone, in other stacks: about −0.25 V from a 1 nm cap, of which an unknown share reached the interface (Van Elshocht et al., Journal of Vacuum Science and Technology B 27, 209, 2009). No measured shift was compared for Ga.", "limits": "There is no silicon channel, gate metal or fixed charge, and the layer was put at the interface by hand. The potentials have no explicit long-range electrostatics. PET-MAD's energies favour large dipoles more than r²SCAN's do, so it probably exaggerates differences between layers. The slab's free faces can set its gap. The melt's height is fixed by an assumed volume for each oxide, which the added thickness mostly repeats.", "note": "This is one small glass. Its step scatters from glass to glass by 0.6 to 1.2 V, depending on the layer, so only the mean of many is a prediction. A state's shares are as our DFT code divides it among the atoms, and another division would give other shares.", "caution": "Some of these results are doubtful; see the notes after them.", "zero_of_the_shifts": "The blank only adds HfO₂ to HfO₂, which should shift nothing, yet its vacuum step lies 0.26 ± 0.05 V from that of the stack with no layer, for an unknown cause. So the zero of these shifts is unsure by about that much, and those from the blank were mostly more negative than the measured ones. This layer's mean shift is negative from the blank and positive from the stack with no layer, so the calculation doesn't show which way it moves a threshold.", "threshold_shift_of_all_cells_V": {"mean": -0.204, "standard_error": 0.069, "cells": 127, "mean_from_the_stack_with_no_layer": 0.061}, "r2SCAN": {"vacuum_step_hafnia_less_silica_eV": -1.756, "slab_gap_eV": 3.91, "highest_filled_state_shares": {"Si": 0.0, "O": 0.95, "Hf": 0.04, "Ga": 0.0, "Dy": 0.01}, "lowest_empty_state_shares": {"Si": 0.0, "O": 0.43, "Hf": 0.56, "Ga": 0.0, "Dy": 0.0}, "threshold_shift_V": -0.219, "largest_force_left_eV_per_angstrom": 0.097, "dopants": {"Dy": {"effective_coordination_number": 6.0, "oxygen_bond_angstrom": 2.322, "share_of_its_oxygens_on_Si": 0.22, "share_of_its_oxygens_on_Hf": 0.61}, "Ga": {"effective_coordination_number": 3.78, "oxygen_bond_angstrom": 1.848, "share_of_its_oxygens_on_Si": 0.58, "share_of_its_oxygens_on_Hf": 0.17}}, "Si_O_Si_bridges": 43, "oxygens_on_one_Si": 10, "O_O_bonds": 0}, "structure_from_the_learned_potentials": {"cell_angstrom": [10.5, 10.5, 29.0], "elements": "Si Si O O O Si O Si Si O O Si O O Si O O O O O O Si O O Si Si Si Si O O O Si O O O O Si O Si O O O O O Si O O O Si O O Si O Si O O Si O O O Si O Si O O O O O Si O Si O O O O Hf O Hf O Hf O O Hf O Hf Hf O O Hf O O O Hf O Hf O Hf O O O Hf O Hf O Hf Hf O Hf O O O O O O O O O O O O Hf O O O O Hf Hf O O Hf O O O Hf Hf Hf O Hf O O Hf O O O Ga O O Dy O Ga O Dy O O O O Ga Ga O Dy O O O Dy", "tags": "01101100010001111011011010111101100111011111110010010011101000001100010021211111222212222112121221111122111221211121212122121212122221222111221111111111111111111111", "positions_angstrom": [[5.265, 9.789, 6.293], [7.484, 5.797, 9.326], [0.605, 7.012, 13.538], [4.364, 3.748, 6.697], [8.49, 5.242, 10.459], [0.815, 5.514, 12.82], [2.082, 4.79, 7.348], [4.171, 7.804, 8.306], [0.012, 1.104, 7.02], [4.565, 1.116, 12.218], [4.382, 6.175, 8.025], [0.307, 8.926, 6.028], [2.952, 1.602, 7.503], [9.266, 0.318, 10.973], [9.409, 9.206, 11.254], [5.415, 4.775, 15.76], [4.211, 6.59, 14.557], [5.263, 8.869, 7.67], [5.839, 3.405, 11.161], [7.672, 7.284, 15.057], [6.665, 4.502, 8.818], [5.007, 6.913, 10.791], [1.78, 2.935, 9.204], [0.81, 10.486, 6.131], [1.794, 0.667, 14.306], [8.231, 9.89, 6.265], [1.204, 8.513, 13.173], [4.318, 7.913, 13.57], [2.435, 5.382, 12.769], [2.0, 1.062, 12.753], [0.596, 0.721, 8.518], [4.157, 4.93, 14.77], [0.071, 4.284, 13.495], [3.448, 6.298, 5.657], [4.139, 8.991, 5.367], [0.438, 8.949, 11.815], [3.114, 1.49, 11.637], [7.635, 2.114, 9.817], [2.056, 1.378, 8.836], [2.849, 8.407, 13.104], [9.269, 8.358, 9.864], [7.587, 10.291, 14.867], [6.439, 6.8, 10.064], [4.531, 4.168, 13.337], [9.917, 4.488, 10.391], [3.007, 3.116, 11.478], [1.498, 8.148, 5.237], [10.365, 4.466, 8.824], [8.638, 1.802, 11.052], [6.758, 9.815, 5.606], [2.825, 8.132, 7.448], [6.345, 3.113, 9.653], [8.307, 6.558, 8.117], [2.994, 7.885, 5.84], [4.112, 7.946, 9.904], [2.755, 0.793, 10.188], [3.562, 4.509, 12.005], [8.932, 0.849, 6.656], [0.402, 5.448, 11.247], [9.318, 9.075, 5.339], [3.603, 5.219, 6.918], [0.397, 2.699, 6.909], [4.455, 2.186, 7.304], [5.073, 0.924, 6.467], [4.221, 5.506, 10.93], [9.77, 2.973, 11.002], [5.297, 2.321, 8.703], [10.45, 8.149, 7.446], [1.056, 3.74, 8.018], [5.204, 7.542, 12.27], [9.045, 8.014, 8.276], [8.076, 9.159, 7.698], [2.109, 5.687, 23.703], [0.309, 8.663, 19.201], [9.105, 5.687, 23.7], [2.451, 1.484, 17.038], [5.742, 9.621, 20.054], [3.929, 3.237, 19.22], [1.165, 7.227, 16.978], [7.215, 8.586, 18.953], [9.098, 2.877, 23.759], [2.104, 0.436, 23.709], [0.356, 1.728, 23.337], [0.36, 0.475, 21.754], [0.345, 3.332, 19.399], [9.111, 9.566, 22.24], [9.11, 0.438, 23.711], [0.355, 3.201, 21.951], [3.857, 6.976, 23.336], [9.597, 1.716, 19.028], [6.04, 6.948, 19.393], [5.606, 8.126, 23.763], [7.392, 5.312, 19.458], [5.602, 0.436, 23.696], [2.219, 8.621, 18.18], [7.364, 0.469, 21.753], [2.108, 4.314, 22.232], [9.177, 4.366, 20.194], [1.172, 10.384, 17.396], [2.637, 1.659, 19.195], [7.344, 1.504, 19.468], [3.885, 7.493, 17.846], [9.102, 4.312, 22.234], [7.343, 5.723, 21.753], [0.16, 6.782, 19.936], [4.068, 0.206, 19.619], [0.991, 1.831, 15.18], [5.6, 4.316, 22.236], [2.109, 2.879, 23.76], [8.658, 7.04, 19.532], [2.107, 8.129, 23.761], [3.151, 0.611, 15.224], [2.536, 9.541, 20.045], [5.352, 1.858, 19.886], [7.361, 8.447, 21.951], [10.433, 4.948, 16.061], [5.602, 5.684, 23.714], [8.432, 10.026, 19.795], [3.845, 0.467, 21.748], [0.33, 5.288, 18.645], [5.608, 9.558, 22.232], [5.599, 2.877, 23.76], [2.126, 3.981, 20.198], [3.858, 8.443, 21.943], [6.89, 1.069, 17.613], [3.852, 1.727, 23.329], [1.7, 5.261, 17.028], [3.854, 3.191, 21.935], [5.382, 4.606, 20.072], [7.356, 6.976, 23.337], [0.36, 8.447, 21.941], [0.361, 5.724, 21.748], [7.349, 3.197, 21.941], [9.896, 10.19, 18.35], [0.36, 6.98, 23.331], [2.108, 9.565, 22.234], [3.861, 5.72, 21.752], [4.077, 6.354, 19.556], [8.687, 2.713, 15.377], [2.175, 7.017, 19.747], [7.352, 1.73, 23.332], [9.112, 8.127, 23.763], [3.72, 10.223, 17.67], [7.486, 5.723, 17.408], [5.769, 2.396, 12.716], [1.307, 3.164, 17.581], [3.514, 4.978, 18.211], [9.285, 6.832, 16.484], [7.76, 1.868, 12.477], [7.892, 1.467, 14.301], [6.214, 8.863, 17.27], [5.774, 6.974, 16.368], [2.757, 4.58, 15.439], [7.303, 3.389, 18.726], [6.111, 2.085, 14.582], [8.813, 8.852, 17.42], [10.386, 3.395, 15.061], [7.489, 8.717, 13.969], [8.311, 8.756, 12.359], [5.449, 0.061, 16.071], [0.984, 9.715, 14.279], [4.29, 2.461, 17.32], [5.309, 8.838, 14.478], [6.757, 3.267, 16.611]]}, "structure_after_r2SCAN": {"cell_angstrom": [10.5, 10.5, 29.0], "elements": "Si Si O O O Si O Si Si O O Si O O Si O O O O O O Si O O Si Si Si Si O O O Si O O O O Si O Si O O O O O Si O O O Si O O Si O Si O O Si O O O Si O Si O O O O O Si O Si O O O O Hf O Hf O Hf O O Hf O Hf Hf O O Hf O O O Hf O Hf O Hf O O O Hf O Hf O Hf Hf O Hf O O O O O O O O O O O O Hf O O O O Hf Hf O O Hf O O O Hf Hf Hf O Hf O O Hf O O O Ga O O Dy O Ga O Dy O O O O Ga Ga O Dy O O O Dy", "tags": "01101100010001111011011010111101100111011111110010010011101000001100010021211111222212222112121221111122111221211121212122121212122221222111221111111111111111111111", "positions_angstrom": [[5.265, 9.789, 6.293], [7.512, 5.782, 9.313], [0.767, 6.972, 13.457], [4.364, 3.748, 6.697], [8.501, 5.228, 10.464], [0.971, 5.486, 12.712], [2.082, 4.79, 7.348], [4.171, 7.804, 8.306], [0.012, 1.104, 7.02], [4.676, 1.036, 12.124], [4.382, 6.175, 8.025], [0.307, 8.926, 6.028], [2.952, 1.602, 7.503], [9.392, 0.308, 10.874], [9.53, 9.204, 11.192], [5.589, 4.742, 15.592], [4.292, 6.546, 14.487], [5.263, 8.869, 7.67], [5.93, 3.356, 11.119], [7.844, 7.246, 14.926], [6.665, 4.502, 8.818], [5.065, 6.877, 10.72], [1.774, 2.93, 9.209], [0.81, 10.486, 6.131], [1.927, 0.622, 14.179], [8.231, 9.89, 6.265], [1.336, 8.479, 13.086], [4.428, 7.86, 13.495], [2.585, 5.368, 12.596], [2.088, 0.996, 12.624], [0.596, 0.721, 8.518], [4.31, 4.877, 14.641], [0.287, 4.213, 13.364], [3.448, 6.298, 5.657], [4.139, 8.991, 5.367], [0.559, 8.927, 11.74], [3.23, 1.43, 11.549], [7.709, 2.098, 9.717], [2.056, 1.378, 8.836], [2.98, 8.395, 13.022], [9.336, 8.331, 9.84], [7.73, 10.271, 14.746], [6.495, 6.836, 9.998], [4.675, 4.134, 13.212], [9.938, 4.493, 10.384], [3.137, 3.053, 11.39], [1.498, 8.148, 5.237], [10.365, 4.466, 8.824], [8.719, 1.771, 10.947], [6.758, 9.815, 5.606], [2.825, 8.132, 7.448], [6.4, 3.085, 9.604], [8.307, 6.558, 8.117], [2.994, 7.885, 5.84], [4.127, 7.931, 9.905], [2.826, 0.749, 10.114], [3.711, 4.451, 11.879], [8.932, 0.849, 6.656], [0.451, 5.471, 11.177], [9.318, 9.075, 5.339], [3.603, 5.219, 6.918], [0.397, 2.699, 6.909], [4.455, 2.186, 7.304], [5.073, 0.924, 6.467], [4.351, 5.431, 10.781], [9.815, 2.97, 10.969], [5.297, 2.321, 8.703], [10.45, 8.149, 7.446], [1.056, 3.74, 8.018], [5.298, 7.433, 12.213], [9.045, 8.014, 8.276], [8.076, 9.159, 7.698], [2.315, 5.737, 23.433], [0.516, 8.703, 18.938], [9.311, 5.737, 23.429], [2.644, 1.528, 16.819], [5.974, 9.681, 19.802], [4.143, 3.264, 18.986], [1.356, 7.251, 16.754], [7.437, 8.62, 18.71], [9.304, 2.927, 23.489], [2.31, 0.486, 23.439], [0.562, 1.778, 23.067], [0.566, 0.525, 21.483], [0.543, 3.361, 19.17], [9.317, 9.616, 21.969], [9.316, 0.488, 23.44], [0.561, 3.251, 21.68], [4.063, 7.027, 23.065], [9.792, 1.747, 18.81], [6.251, 6.971, 19.086], [5.812, 8.177, 23.492], [7.593, 5.306, 19.193], [5.808, 0.486, 23.425], [2.414, 8.667, 17.934], [7.57, 0.519, 21.482], [2.314, 4.364, 21.961], [9.376, 4.402, 19.935], [1.382, 10.435, 17.19], [2.847, 1.691, 18.959], [7.539, 1.498, 19.288], [4.077, 7.519, 17.597], [9.308, 4.362, 21.963], [7.549, 5.773, 21.483], [0.381, 6.838, 19.675], [4.278, 0.243, 19.363], [1.15, 1.802, 15.043], [5.806, 4.366, 21.965], [2.315, 2.929, 23.49], [8.88, 7.035, 19.162], [2.313, 8.179, 23.491], [3.317, 0.594, 15.035], [2.746, 9.577, 19.796], [5.551, 1.896, 19.681], [7.567, 8.497, 21.68], [10.611, 4.963, 15.88], [5.808, 5.734, 23.443], [8.704, 10.008, 19.614], [4.051, 0.517, 21.478], [0.556, 5.314, 18.425], [5.814, 9.608, 21.962], [5.805, 2.927, 23.49], [2.338, 4.018, 19.94], [4.064, 8.493, 21.672], [7.085, 1.04, 17.445], [4.058, 1.777, 23.059], [1.893, 5.298, 16.815], [4.06, 3.241, 21.664], [5.581, 4.648, 19.814], [7.562, 7.026, 23.067], [0.566, 8.497, 21.67], [0.567, 5.774, 21.478], [7.555, 3.247, 21.67], [10.097, 10.237, 18.108], [0.566, 7.03, 23.061], [2.314, 9.615, 21.963], [4.067, 5.77, 21.481], [4.279, 6.389, 19.294], [8.862, 2.683, 15.223], [2.381, 7.056, 19.497], [7.558, 1.78, 23.061], [9.318, 8.177, 23.492], [3.92, 10.234, 17.441], [7.666, 5.631, 17.157], [5.875, 2.319, 12.632], [1.489, 3.187, 17.36], [3.714, 5.004, 17.97], [9.446, 6.819, 16.354], [7.837, 1.789, 12.361], [8.05, 1.433, 14.17], [6.411, 8.86, 17.058], [5.95, 6.948, 16.197], [2.91, 4.455, 15.269], [7.497, 3.376, 18.54], [6.262, 2.036, 14.479], [9.005, 8.91, 17.186], [10.565, 3.375, 14.943], [7.624, 8.689, 13.879], [8.438, 8.767, 12.289], [5.626, 0.062, 15.894], [1.11, 9.674, 14.198], [4.517, 2.453, 17.113], [5.453, 8.768, 14.384], [6.949, 3.261, 16.431]]}, "notes_on_the_results": {"known_limit": "Where our DFT code holds a lanthanide's 4f shell in the core, it uses pslibrary's PAW files with an added f projector. That projector was set by agreement with VASP, so a repeat in VASP isn't wholly independent. "}, "run_times": ["melt and quench of 2 cells with the learned potential PET-MAD, 64 runs (164 atoms): 2,379 to 7,115 s each on 4 vCPUs (AMD EPYC, Intel Xeon).", "r²SCAN relaxation in our DFT code, 128 runs (164 atoms): 133 to 1,207 s each on 16 vCPUs (AMD EPYC, Intel Xeon).", "HSE06 single point in our DFT code, 4 runs (164 atoms): 446 to 975 s each on 16 vCPUs (AMD EPYC, Intel Xeon)."]}